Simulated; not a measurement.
{"formula": "FrTaCl6", "space_group": "C2/c", "property": "refractive index and optical absorption", "method": {"name": "r²SCAN+rVV10 by independent particles, moved to HSE06's gap, without excitons, local fields, phonons or spin–orbit coupling", "program": "dft", "known_error": "In our tests on 54 crystals with direct gaps over 1.2 eV, it missed the refractive index measured below the gap by 3% on average, while Abbe numbers were about a quarter too high, and absorption near the edge was often only half the measured."}, "notes": ["The onsets share the error of HSE06's gap. We have no test on such crystals, and in our tests on other compounds of early transition metals HSE06 was usually wider than the measured gap, mostly an edge of absorption, by 0.4 to 1.0 eV.", "Coordinates of k are in the reciprocal axes of the conventional cell.", "The remaining notes are on the crystal's structure and ground state.", "Nearly all the compounds of Fr from which the hull is built are copies of like elements' compounds, so a missing competing phase is likelier than usual.", "The gap of a halide in r²SCAN+rVV10 is typically 25 to 35% too narrow, by our tests."], "caution": "Some of these results are doubtful; see the notes after them.", "values": {"refractive_index_at_long_wavelengths": 1.93, "electronic_permittivity": 3.72, "refractive_index_at_589_nm": 2.0, "refractive_index_at_589_nm_by_polarisation": {"nearly perpendicular to the ab plane": 1.99, "along b": 2.0, "at 8° from a": 2.0}, "birefringence_at_long_wavelengths": 0.011, "birefringence_at_589_nm": 0.014, "abbe_number": 17, "onset_of_direct_absorption_at_1_per_μm_eV": 4.16, "onset_above_band_gap_eV": 0.12, "onset_of_direct_absorption_at_10_per_μm_eV": 4.25, "direct_absorption_at_589_nm_per_μm": 0, "efficiency_of_an_ideal_solar_cell_0.5_μm_thick_by_direct_absorption_percent": 0.0}, "structure": {"cell": {"a": 12.214, "b": 6.292, "c": 12.313, "beta": 101.53}, "sites": [["Fr", "4e", 0, 0.1122, 0.25], ["Ta", "4c", 0.25, 0.25, 0], ["Cl", "8f", 0.0806, 0.3887, 0.8983], ["Cl", "8f", 0.1541, 0.0563, 0.5396], ["Cl", "8f", 0.2155, 0.4163, 0.1617]], "relaxed_in": "r²SCAN+rVV10", "starting_structure": "a guess, made by putting other elements into another crystal's structure, with its cell estimated from like compounds, by learned potentials and a fit to DFT's volumes"}, "ground_state": {"method": "r²SCAN+rVV10", "program": "dft", "energy_above_hull_meV_per_atom": 0, "magnetic_order": "none"}, "notes_on_the_results": {"notes": ["Every transition is moved up by 0.87 eV, which makes the least direct gap 4.06 eV, as in HSE06. The band gap in HSE06 is 4.04 eV, and without phonons nothing is absorbed between the two.", "The transition across r²SCAN+rVV10's least direct gap, at the zone-boundary point k = (0.5, 0.5, −0.5), is forbidden or nearly so: its Kane energy 2|p|²/m is under 0.01 eV. The first transition at that point whose mean Kane energy is 1 eV or more lies 0.39 eV higher.", "The polarisations' onsets lie close together: their spread, from where one reaches 1 per μm to where all do, is 0.04 eV.", "Up to 11 eV, the mean ε₂, smoothed by 0.1 eV, has peaks of 7.3 at 4.8 eV, 0.45 at 6.3 eV, 4.0 at 7.9 eV and 5.2 at 9.3 eV.", "Spin–orbit coupling, which is left out, narrows the least direct gap by 0.07 eV, and may move the onsets by as much."]}, "run_times": {"this_property": ["HSE06 single point with band energies (16 atoms, 15 k-points, bands at 7 k-points): 40 s on 32 vCPUs (Intel Xeon).", "r²SCAN+rVV10 single point with independent-particle optics, 2 runs (16 atoms, 50 k-points): 21 s (1 k-point for the optics, 45 empty bands) and 2.7 min (92 empty bands, k·p interpolation between the k-points) on 16 vCPUs (AMD EPYC).", "Together these used 70 vCPU-minutes."]}}